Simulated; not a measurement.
{"formula": "GaTeSe2", "space_group": "P1", "property": "effective masses", "method": {"name": "r²SCAN+rVV10 without spin–orbit coupling or phonons, as the bare bands' conductivity masses, averaged over each edge's carriers at 300 K", "program": "The DFT code and BoltzTraP2 26.3.1", "known_error": "In our tests against HSE06 with spin–orbit coupling, r²SCAN's mean masses were 8% off for the electrons of 12 semiconductors and 13% off for the holes of nine, which were mostly too light."}, "notes": ["A carrier's mass is the harmonic mean over directions.", "The distance to the next band is the least at one k-point, among the states within 0.1 eV of the edge.", "Coordinates of k are in the reciprocal axes of the conventional cell.", "The remaining notes are on the crystal's structure and ground state.", "Without spin–orbit coupling, a narrow gap in r²SCAN+rVV10 of a compound of Sb, Te, Hg or Tl can be too wide as well as too narrow."], "values": {"electron_mass_mₑ": 0.54, "electron_masses_by_direction_mₑ": {"at 3° from [1−10]": 0.23, "at 5° from [111]": 1.3, "at 16° from [01−1]": 2.3}, "electron_density_of_states_mass_mₑ": 0.79, "effective_density_of_conduction_states_at_300_K_per_cm3": 1.8e+19, "conduction_bottom_at": "zone-boundary point k = (0, 0.5, 0)", "distance_to_the_next_conduction_band_eV": 1.0, "hole_mass_mₑ": 1.6, "hole_masses_by_direction_mₑ": {"at 22° from [1−1−1]": 0.89, "at 6° from a": 2.1, "at 11° from the normal to the ac plane": 3.0}, "hole_density_of_states_mass_mₑ": 2.7, "effective_density_of_valence_states_at_300_K_per_cm3": 1.1e+20, "valence_top_at": "near k = (0.41, 0.19, 0.23)", "distance_to_the_next_valence_band_eV": 0.24}, "structure": {"cell": {"a": 6.495, "b": 6.605, "c": 6.976, "alpha": 67.19, "beta": 74.58, "gamma": 60.29}, "sites": [["Ga", "1a", 0, 0, 0], ["Ga", "1a", 0.359, 0.3657, -0.006], ["Te", "1a", 0.1761, 0.3627, 0.5612], ["Te", "1a", 0.363, 0.6679, 0.5869], ["Se", "1a", -0.0013, 0.6012, 0.1752], ["Se", "1a", 0.3794, 0.0084, 0.9531], ["Se", "1a", 0.6854, 0.3007, 0.1341], ["Se", "1a", 0.9652, 0.032, 0.641]], "relaxed_in": "r²SCAN+rVV10", "starting_structure": "a calculated one from the Alexandria database"}, "ground_state": {"method": "r²SCAN+rVV10", "program": "dft", "energy_above_hull_meV_per_atom": 99, "magnetic_order": "none"}, "run_times": {"this_property": ["r²SCAN+rVV10 single point with band energies, 5 runs (8 atoms, 100 k-points): from 17 s (bands at 127 k-points) to 54 s (bands at 320 k-points) on 16 vCPUs (Intel Xeon), summing to 2.8 min.", "r²SCAN+rVV10 single point with band energies (8 atoms, 100 k-points, bands at 1 k-point): 31 s on 4 vCPUs (Intel Xeon).", "BoltzTraP2, band interpolation and Boltzmann transport (8 atoms, 3 bands, 643 irreducible k-points): 9 s on 4 vCPUs (Intel Xeon).", "Together these used 47 vCPU-minutes."]}}